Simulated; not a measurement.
{"formula": "BS", "space_group": "R-3m", "property": "electric field gradients and quadrupole couplings", "method": {"name": "r²SCAN+rVV10", "program": "dft", "known_error": "In our tests on 74 crystals, 83 quadrupole couplings of various elements lay typically 10% from the measured ones, and within 25% four times in five, though small ones can be far off."}, "notes": ["The gradients are for atoms at rest. Vzz is the tensor's principal value of largest size. A coupling is the size of eQVzz/h, for the isotope's tabulated quadrupole moment Q (Stone, IAEA, INDC(NDS)-0833, 2021).", "The remaining notes are on the crystal's structure and ground state.", "The gap in r²SCAN+rVV10 is typically 20 to 30% too narrow, by our tests."], "values": {"sites": {"B": {"Vzz_1e21_V_per_m2": -1.93, "asymmetry": 0.0, "Vzz_axis": "along c (towards a neighbouring B)", "isotope": "11B", "quadrupole_coupling_size_MHz": 1.89, "highest_NQR_line_MHz": 0.947}, "S": {"Vzz_1e21_V_per_m2": -11.6, "asymmetry": 0.0, "isotope": "33S", "quadrupole_coupling_size_MHz": 19.4, "highest_NQR_line_MHz": 9.72}}}, "structure": {"cell": {"a": 3.05, "c": 20.446}, "sites": [["B", "6c", 0, 0, 0.0415], ["S", "6c", 0, 0, 0.251]], "relaxed_in": "r²SCAN+rVV10", "starting_structure": "a calculated one from the Open Quantum Materials Database"}, "ground_state": {"method": "r²SCAN+rVV10", "program": "dft", "energy_above_hull_meV_per_atom": 0, "magnetic_order": "none"}, "notes_on_the_results": {"notes": ["By Löwdin's projections, B's p orbital along the axis of Vzz holds 0.95 electrons, and the two across it 0.71 each on average. These counts move charge from anions to cations, so they compare only between sites with like neighbours, and to about 0.03 electron. In our tests such counts followed large changes of a gradient, but not always those of about 10%.", "The remaining notes are on the crystal's structure and ground state.", "The crystal's relaxation began in space group C2/m with 4 atoms in the primitive cell, and ended within 0.03 Å of the higher symmetry of space group R-3m."]}, "run_times": {"this_property": ["r²SCAN+rVV10 single point with electric field gradients (4 atoms, 720 k-points): 5 s on 4 vCPUs (AMD EPYC).", "r²SCAN+rVV10 single point (4 atoms, 720 k-points): 6 s on 4 vCPUs (AMD EPYC).", "Together these used 44 vCPU-seconds."]}}